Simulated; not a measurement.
{"formula": "Rb2Mo(IO3)6", "space_group": "R-3", "property": "band gap and magnetic moments under pressure", "method": {"name": "r²SCAN, from cells of slightly less and more volume with the shape and atoms relaxed, at 0 K", "program": "dft", "known_error": "In our tests of r²SCAN on nine mostly stiff crystals without moments, the gap's dE/d ln V was on average 1.0 eV from the measured one and its dE/dP 7 meV per GPa, though a soft crystal's error per GPa can be many times that, and those tests say nothing of a magnet's slopes."}, "notes": ["The slopes leave out spin–orbit coupling, which can change them.", "The remaining notes are on the crystal's structure and ground state.", "r²SCAN can choose the wrong magnetic order, or give one to a crystal that really has none."], "caution": "Some of these results are doubtful; see the notes after them.", "values": {"gap_slope_with_pressure_meV_per_GPa": 8.5, "gap_slope_with_log_volume_eV": -0.23, "least_direct_gap_slope_with_log_volume_eV": -0.23, "log_moment_slope_with_log_volume": 0.06, "hydrostatic_bulk_modulus_GPa": 26.7}, "structure": {"cell": {"a": 11.508, "c": 11.505}, "sites": [["Rb", "6c", 0, 0, 0.3329], ["Mo", "3a", 0, 0, 0], ["I", "18f", 0.0182, 0.4063, 0.7772], ["O", "18f", 0.0467, 0.5739, 0.3599], ["O", "18f", 0.0663, 0.5413, 0.122], ["O", "18f", 0.074, 0.1612, 0.1048]], "relaxed_in": "r²SCAN", "starting_structure": "a measured one from the Crystallography Open Database"}, "ground_state": {"method": "r²SCAN", "program": "dft", "energy_above_hull_meV_per_atom": 57, "band_gap_eV": 0.63, "band_gap_with_spin_orbit_eV": 0.62, "magnetic_order": "antiferromagnetic"}, "notes_on_the_results": {"notes": ["With 2% less and more volume (steps of 0.02 in ln V), and the shape and atoms relaxed, in the same magnetic order, the pressure changes by +0.57 and −0.50 GPa, which is a bulk modulus of 26.7 GPa. Each 1% of volume changes a by 0.27% and c by 0.46%.", "The r²SCAN gap changes by +5 meV when squeezed and by −4 meV when stretched, so dE/d ln V is −0.23 eV and dE/dP is 8.5 meV per GPa.", "The gap stays direct, so the least direct gap has nearly the same slope.", "The integral of the spin density's size, which is 0.08 μB per atom, changes by −0.12% when squeezed and by +0.11% when stretched, so d ln m/d ln V is 0.06.", "Its elastic constants didn't settle whether the structure is mechanically stable, and these results are for it with its symmetry kept.", "A slope of under 1 eV in the volume is within the method's error, so even its sign is unsure.", "The remaining notes are on the crystal's structure and ground state.", "Without a U, the gap in r²SCAN of a compound with moments on an open d shell can be several times too narrow."]}, "run_times": {"this_property": ["r²SCAN relaxation in a fixed cell, 5 runs (54 atoms, 50 k-points, spin-polarised): from 28 s (1 step) to 75 s (6 steps) on 16 vCPUs (AMD EPYC), summing to 4.4 min.", "r²SCAN single point with band energies, 3 runs (54 atoms, 50 k-points, bands at 27 k-points, spin-polarised): 42 to 62 s each on 16 vCPUs (AMD EPYC), summing to 2.8 min.", "Together these used 1.9 vCPU-hours."]}}